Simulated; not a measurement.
{"material": "Pm-3m RuAl(110) on Pbcn W₂C(010)", "family": "joints between two conductors", "design": {"substrate": "W2C", "film": "RuAl", "fit": 1}, "method": "One abrupt interface between two stoichiometric slabs in vacuum, at 0 K, with the film strained to the substrate. Indices are on the axes of each space group's standard setting. Each crystal was relaxed beforehand in r²SCAN+rVV10 in VASP. The learned potential PET-MAD ranked its faces and endings, and with D3 chose the arrangement, and but for magnetic metals and some other magnets set the film's thinning and inner displacements and each slab's far face, which DFT holds as they are. r²SCAN+rVV10 in our DFT code (PAW, 480 eV, dipole correction) relaxed up to 6 Å on each side of the interface, and the same atoms of each slab alone, for up to three pairs of endings. The values are those of the pair with the highest work of separation less the cost of its two cuts, which is the potential's less what the bare slabs gain in DFT.", "check_against_measurements": {"summary": "The works were compared with published values for 30 pairs. The 6 pairs of solid elements, whose values rest on estimated surface energies, were 0.27 J/m² off (root mean square), but the 24 of a metal on a carbide, nitride or boride, mostly measured as liquid drops and then raised by 28% (the median by which the solid metals' calculated surface energies exceed their liquids' measured surface tensions), were 1.3 J/m² too high on average, and their differences hardly beat predicting none (1.15 against 1.26 J/m²). The work functions of 41 faces, nearly all of elements, were 0.31 eV off, and 0.11 eV too low on average. Works between other compounds, and the distance, are unchecked. About a fifth of the library was added after this comparison: most of its magnets, ordered alloys and semimetals, every crystal of over 24 atoms, and those with Pr, Nd or a noble gas.", "properties": {"work of separation": {"bar": "missed, with an error in a change of 1.18 J/m², against a bar of 0.45 and 1.44 for predicting no change", "least_change_taken_as_resolved": "1.45 J/m²"}, "contact potential": {"bar": "missed, with an error in a change of 0.41 eV, against a bar of 0.30 and 0.82 for predicting no change", "least_change_taken_as_resolved": "0.45 eV"}}}, "warnings": ["Nothing tests whether the two crystals would react, or whether this interface could be grown. Other faces, endings or oxygen contents can give very different values."], "substrate": {"formula": "W2C", "space_group": "Pbcn", "lattice_lengths_A": [4.705, 6.063, 5.194], "face": "(010)", "cells_in_the_ending": 1, "outer_planes_before_relaxing": "W₂C, W₂C at 1.6 Å", "bare_work_function_eV": 4.73}, "film": {"formula": "RuAl", "space_group": "Pm-3m", "lattice_lengths_A": [2.979, 2.979, 2.979], "face": "(110)", "cells_in_the_ending": 1, "outer_planes_before_relaxing": "RuAl, RuAl at 2.1 Å", "note": "The lattice lengths are the unstrained crystal's, and the bare levels the strained film's.", "bare_work_function_eV": 4.83}, "fit": "6 cells of RuAl(110) on 3 of W₂C(010), with [1-11] along [001], in 73.3 Å² and 144 atoms; the film is strained by +0.7% and −3.3% in the plane and +1.2% along its normal", "values": {"work_of_separation_J_per_m2": 4.81, "shortest_distance_across_A": 2.04, "contact_potential_eV": 0.11}, "standard_errors": {"work_of_separation_J_per_m2": 0.07, "contact_potential_eV": 0.13}, "definitions": {"work_of_separation_J_per_m2": "The energy to part the interface into two relaxed slabs, with the film still strained.", "shortest_distance_across_A": "The shortest distance between an atom of the substrate and one of the film.", "contact_potential_eV": "The film's work function less the substrate's, on the bare faces that join.", "standard_errors": "Rough allowances for tied endings, a field in a slab, charge in r²SCAN's bands or a semimetal's gap on the k-mesh. They aren't statistical, and leave out the method's own error."}, "search": ["the learned potential PET-MAD, with D3's dispersion, relaxed 32 placings of 2 pairs of endings, and has a work of separation of 4.87 J/m² for this one", "W₂C ends, before relaxing and in one cell of its face, in W₂C, W₂C at 1.6 Å", "RuAl ends, before relaxing and in one cell of its face, in RuAl, RuAl at 2.1 Å"], "other_endings": ["in the same DFT with W₂C ending in W₂C, W₂C at 1.5 Å, which ranks 0.14 J/m² behind: contact potential +0.37 eV and work of separation 4.67 J/m² (its joined cell's furthest atom, of Ru, moved 0.53 Å)", "another pair of endings ties with the first, in this ranking or in the potential's alone, so its values could have come first"], "bonding": "shortest distance across 2.04 Å (Ru–C, the film's atom first); contacts within 1.17 times their covalent radii and 0.7 Å of both atoms' shortest: Ru–C 5.5 per nm² at 2.04–2.42 Å, Ru–W 5.5 per nm² at 2.42–2.45 Å, Al–W 8.2 per nm² at 2.55–2.84 Å", "structure": {"cell_A": [[0.0, 5.194, 0.0], [-14.114, 0.0, 0.0], [0.0, 0.0, 38.4]], "symbols": "C W W W W C C W W W W C C W W W W C C W W W W C C W W W W C C W W W W C C W W W W C C W W W W C C W W W W C C W W W W C C W W W W C C W W W W C Ru Al Ru Al Ru Al Ru Al Ru Al Ru Al Ru Al Ru Al Ru Al Ru Al Ru Al Ru Al Ru Al Ru Al Ru Al Ru Al Ru Al Ru Al Ru Al Ru Al Ru Al Ru Al Ru Al Ru Al Ru Al Ru Al Ru Al Ru Al Ru Al Ru Al Ru Al Ru Al Ru Al Ru Al Ru Al Ru Al", "substrate_atoms": 72, "positions_from_the_learned_potential_A": [[-7.06, 3.9, 7.49], [-8.04, 2.19, 7.78], [-6.07, 0.4, 7.77], [-8.22, 4.77, 9.12], [-5.9, 3.01, 9.12], [-9.41, 1.29, 9.11], [-9.41, 3.89, 10.63], [-5.91, 0.43, 10.64], [-8.21, 2.17, 10.64], [-5.84, 3.02, 12.15], [-8.27, 4.77, 12.16], [-7.06, 1.3, 12.18], [-7.06, 3.9, 13.64], [-8.27, 2.17, 13.68], [-5.85, 0.42, 13.67], [-8.21, 4.79, 15.16], [-5.9, 3.02, 15.15], [-9.42, 1.31, 15.21], [-9.38, 3.93, 16.69], [-5.9, 0.46, 16.7], [-8.2, 2.2, 16.7], [-5.99, 3.05, 18.07], [-8.14, 4.83, 18.11], [-7.01, 1.31, 18.4], [-2.36, 3.9, 7.49], [-3.34, 2.19, 7.78], [-1.36, 0.4, 7.77], [-3.51, 4.77, 9.12], [-1.19, 3.01, 9.12], [-4.71, 1.29, 9.11], [-4.7, 3.89, 10.63], [-1.2, 0.43, 10.64], [-3.5, 2.17, 10.64], [-1.14, 3.02, 12.15], [-3.57, 4.77, 12.16], [-2.35, 1.3, 12.18], [-2.35, 3.9, 13.63], [-3.56, 2.18, 13.67], [-1.14, 0.43, 13.68], [-3.51, 4.77, 15.15], [-1.2, 3.0, 15.15], [-4.71, 1.3, 15.19], [-4.7, 3.9, 16.66], [-1.21, 0.4, 16.7], [-3.51, 2.14, 16.7], [-1.26, 2.95, 18.1], [-3.41, 4.74, 18.07], [-2.41, 1.3, 18.39], [-11.77, 3.9, 7.49], [-12.74, 2.19, 7.78], [-10.77, 0.4, 7.77], [-12.92, 4.77, 9.12], [-10.6, 3.01, 9.12], [-0.0, 1.29, 9.11], [-0.0, 3.89, 10.63], [-10.61, 0.43, 10.64], [-12.91, 2.17, 10.64], [-10.55, 3.02, 12.15], [-12.98, 4.77, 12.16], [-11.76, 1.3, 12.18], [-11.76, 3.9, 13.65], [-12.96, 2.18, 13.67], [-10.56, 0.42, 13.68], [-12.92, 4.76, 15.2], [-10.61, 3.03, 15.2], [-14.11, 1.29, 15.21], [-0.03, 3.87, 16.68], [-10.57, 0.47, 16.76], [-12.96, 2.13, 16.75], [-10.68, 3.06, 18.08], [-12.85, 4.74, 18.07], [-11.77, 1.31, 18.35], [-0.04, 0.45, 30.91], [-2.39, 4.78, 30.89], [-1.21, 3.92, 28.79], [-1.21, 1.32, 28.81], [-0.04, 0.46, 26.69], [-2.39, 4.78, 26.68], [-1.21, 3.95, 24.56], [-1.22, 1.36, 24.58], [-0.04, 0.53, 22.46], [-2.4, 4.82, 22.47], [-1.2, 3.99, 20.3], [-1.19, 1.35, 20.34], [-2.39, 2.18, 30.91], [-4.74, 1.32, 30.89], [-3.57, 0.45, 28.79], [-3.57, 3.05, 28.81], [-2.39, 2.19, 26.69], [-4.74, 1.32, 26.68], [-3.56, 0.46, 24.57], [-3.57, 3.06, 24.56], [-2.38, 2.24, 22.42], [-4.74, 1.32, 22.5], [-3.55, 0.48, 20.34], [-3.57, 3.05, 20.29], [-7.09, 0.45, 30.91], [-9.45, 4.78, 30.89], [-8.27, 3.92, 28.79], [-8.27, 1.32, 28.81], [-7.09, 0.46, 26.69], [-9.45, 4.78, 26.68], [-8.27, 3.89, 24.57], [-8.26, 1.29, 24.58], [-7.1, 0.4, 22.41], [-9.44, 4.75, 22.45], [-8.29, 3.85, 20.32], [-8.28, 1.29, 20.32], [-4.74, 3.91, 30.91], [-7.09, 3.05, 30.89], [-5.92, 2.18, 28.79], [-5.92, 4.78, 28.81], [-4.74, 3.92, 26.69], [-7.09, 3.05, 26.68], [-5.92, 2.18, 24.57], [-5.92, 4.77, 24.56], [-4.74, 3.92, 22.41], [-7.08, 3.01, 22.48], [-5.93, 2.16, 20.35], [-5.91, 4.79, 20.28], [-9.45, 2.18, 30.91], [-11.8, 1.32, 30.89], [-10.62, 0.45, 28.79], [-10.62, 3.05, 28.81], [-9.44, 2.19, 26.69], [-11.8, 1.32, 26.68], [-10.62, 0.43, 24.56], [-10.61, 3.03, 24.59], [-9.44, 2.11, 22.46], [-11.8, 1.32, 22.41], [-10.65, 0.43, 19.83], [-10.63, 3.05, 20.61], [-11.8, 3.91, 30.91], [-0.04, 3.05, 30.89], [-12.98, 2.18, 28.79], [-12.97, 4.78, 28.81], [-11.8, 3.92, 26.69], [-0.04, 3.05, 26.68], [-12.97, 2.2, 24.56], [-12.99, 4.81, 24.59], [-11.8, 3.92, 22.5], [-0.04, 3.08, 22.44], [-12.93, 2.2, 19.81], [-12.97, 4.78, 20.6]], "relaxed_positions_A": [[-7.06, 3.9, 7.49], [-8.04, 2.19, 7.78], [-6.07, 0.4, 7.77], [-8.22, 4.77, 9.12], [-5.9, 3.01, 9.12], [-9.41, 1.29, 9.11], [-9.41, 3.89, 10.63], [-5.91, 0.43, 10.64], [-8.21, 2.17, 10.64], [-5.84, 3.02, 12.15], [-8.27, 4.77, 12.16], [-7.06, 1.3, 12.18], [-7.06, 3.89, 13.63], [-8.27, 2.17, 13.67], [-5.86, 0.42, 13.66], [-8.22, 4.78, 15.16], [-5.91, 3.02, 15.17], [-9.42, 1.31, 15.21], [-9.38, 3.91, 16.7], [-5.89, 0.43, 16.69], [-8.2, 2.2, 16.69], [-5.99, 3.03, 18.09], [-8.14, 4.83, 18.13], [-7.02, 1.31, 18.41], [-2.36, 3.9, 7.49], [-3.34, 2.19, 7.78], [-1.36, 0.4, 7.77], [-3.51, 4.77, 9.12], [-1.19, 3.01, 9.12], [-4.71, 1.29, 9.11], [-4.7, 3.89, 10.63], [-1.2, 0.43, 10.64], [-3.5, 2.17, 10.64], [-1.14, 3.02, 12.15], [-3.57, 4.77, 12.16], [-2.35, 1.3, 12.18], [-2.35, 3.9, 13.63], [-3.55, 2.17, 13.66], [-1.14, 0.42, 13.67], [-3.5, 4.78, 15.17], [-1.19, 3.01, 15.16], [-4.71, 1.3, 15.18], [-4.7, 3.9, 16.67], [-1.22, 0.4, 16.68], [-3.52, 2.17, 16.69], [-1.28, 2.96, 18.13], [-3.42, 4.77, 18.09], [-2.4, 1.29, 18.4], [-11.77, 3.9, 7.49], [-12.74, 2.19, 7.78], [-10.77, 0.4, 7.77], [-12.92, 4.77, 9.12], [-10.6, 3.01, 9.12], [-0.0, 1.29, 9.11], [-0.0, 3.89, 10.63], [-10.61, 0.43, 10.64], [-12.91, 2.17, 10.64], [-10.55, 3.02, 12.15], [-12.98, 4.77, 12.16], [-11.76, 1.3, 12.18], [-11.76, 3.9, 13.65], [-12.96, 2.18, 13.67], [-10.57, 0.41, 13.67], [-12.91, 4.77, 15.23], [-10.61, 3.02, 15.23], [-14.1, 1.29, 15.21], [-0.04, 3.88, 16.7], [-10.55, 0.45, 16.78], [-12.97, 2.15, 16.78], [-10.69, 3.06, 18.1], [-12.84, 4.74, 18.1], [-11.77, 1.3, 18.37], [-0.03, 0.44, 30.97], [-2.38, 4.77, 30.94], [-1.21, 3.9, 28.84], [-1.21, 1.31, 28.87], [-0.03, 0.44, 26.75], [-2.38, 4.77, 26.73], [-1.21, 3.93, 24.61], [-1.22, 1.35, 24.62], [-0.03, 0.51, 22.51], [-2.39, 4.8, 22.53], [-1.19, 3.94, 20.34], [-1.16, 1.32, 20.37], [-2.38, 2.17, 30.97], [-4.74, 1.31, 30.94], [-3.56, 0.44, 28.84], [-3.56, 3.04, 28.87], [-2.38, 2.18, 26.75], [-4.74, 1.31, 26.73], [-3.56, 0.45, 24.61], [-3.56, 3.05, 24.59], [-2.37, 2.22, 22.42], [-4.74, 1.31, 22.53], [-3.53, 0.44, 20.38], [-3.58, 3.01, 20.3], [-7.09, 0.44, 30.97], [-9.44, 4.77, 30.94], [-8.27, 3.9, 28.84], [-8.26, 1.31, 28.87], [-7.09, 0.44, 26.75], [-9.44, 4.77, 26.73], [-8.26, 3.88, 24.61], [-8.25, 1.27, 24.62], [-7.1, 0.4, 22.43], [-9.44, 4.75, 22.49], [-8.28, 3.87, 20.35], [-8.3, 1.3, 20.36], [-4.74, 3.9, 30.97], [-7.09, 3.04, 30.94], [-5.91, 2.17, 28.84], [-5.91, 4.77, 28.87], [-4.73, 3.91, 26.75], [-7.09, 3.04, 26.73], [-5.91, 2.17, 24.61], [-5.91, 4.76, 24.59], [-4.73, 3.91, 22.42], [-7.08, 3.01, 22.53], [-5.94, 2.17, 20.38], [-5.89, 4.79, 20.31], [-9.44, 2.17, 30.97], [-11.79, 1.31, 30.94], [-10.62, 0.44, 28.84], [-10.62, 3.04, 28.87], [-9.44, 2.18, 26.75], [-11.79, 1.31, 26.73], [-10.62, 0.43, 24.61], [-10.6, 3.02, 24.64], [-9.44, 2.1, 22.51], [-11.79, 1.31, 22.46], [-10.67, 0.42, 19.85], [-10.61, 3.05, 20.65], [-11.79, 3.9, 30.97], [-0.03, 3.04, 30.94], [-12.97, 2.17, 28.84], [-12.97, 4.77, 28.87], [-11.79, 3.91, 26.75], [-0.03, 3.04, 26.73], [-12.96, 2.19, 24.61], [-12.98, 4.79, 24.64], [-11.79, 3.91, 22.54], [-0.03, 3.07, 22.49], [-12.9, 2.2, 19.83], [-12.97, 4.77, 20.64]], "largest_force_eV_per_A": 0.078}, "run_times": ["structure search with the learned potential PET-MAD and D3 (144 atoms): 247 s on 16 vCPUs (AMD EPYC).", "r²SCAN+rVV10 relaxation of a slab in our DFT code, 5 runs (72 to 144 atoms): 74 to 405 s each on 16 vCPUs (AMD EPYC, Intel Xeon).", "r²SCAN+rVV10 single point of a slab in our DFT code, 5 runs (72 to 144 atoms): 41 to 207 s each on 16 vCPUs (AMD EPYC, Intel Xeon)."]}